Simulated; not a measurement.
{"formula": "BaZnPb", "space_group": "P6_3/mmc", "property": "band gap", "method": {"name": "HSE06, without phonons or spin–orbit coupling, but for the values that name the coupling", "program": "dft", "known_error": "In our tests HSE06 closed several narrow gaps, of up to 0.3 eV, and an optical one of 0.75 eV. A zero can also be false where the real crystal has a lower symmetry."}, "structure": {"cell": {"a": 4.804, "c": 9.911}, "sites": [["Ba", "2a", 0, 0, 0], ["Zn", "2c", "1/3", "2/3", 0.25], ["Pb", "2d", "1/3", "2/3", 0.75]], "relaxed_in": "r²SCAN", "starting_structure": "a measured one from the Crystallography Open Database"}, "values": {"band_gap_eV": 0.0, "band_gap_with_spin_orbit_eV": 0.0}, "ground_state": {"method": "r²SCAN", "program": "dft", "energy_above_hull_meV_per_atom": 19, "band_gap_eV": 0.0, "band_gap_with_spin_orbit_eV": 0.0, "magnetic_order": "none"}, "notes_on_the_results": {"notes": ["The valence and conduction bands overlap, by at least 0.19 eV.", "When HSE06 is made self-consistent with spin–orbit coupling, any gap is still under 0.05 eV.", "The remaining notes are on the crystal's structure and ground state.", "Spin–orbit coupling takes the ground state's density of states at the Fermi level from 0.13 to 0.16 per eV per atom."]}, "run_times": {"this_property": ["HSE06 single point with band energies (6 atoms, 108 k-points, bands at 4 k-points): 73 s on 16 vCPUs (AMD EPYC).", "HSE06+SOC single point with band energies (6 atoms, 108 k-points, bands at 1 k-point): 4.2 min on 16 vCPUs (AMD EPYC).", "Together these used 87 vCPU-minutes."]}}